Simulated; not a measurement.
{"formula": "BaY2S4", "space_group": "Cmcm", "property": "band gap under pressure", "method": {"name": "r²SCAN+rVV10, from cells of slightly less and more volume with the shape and atoms relaxed, at 0 K", "program": "dft", "known_error": "In our tests of r²SCAN on nine mostly stiff crystals without moments, the gap's dE/d ln V was on average 1.0 eV from the measured one and its dE/dP 7 meV per GPa, though a soft crystal's error per GPa can be many times that."}, "notes": ["The remaining notes are on the crystal's structure and ground state.", "The gap in r²SCAN+rVV10 is typically 20 to 30% too narrow, by our tests."], "caution": "The crystal's structure or ground state is in some doubt; see the notes after the results.", "values": {"gap_slope_with_pressure_meV_per_GPa": -42.2, "gap_slope_with_log_volume_eV": 2.81, "least_direct_gap_slope_with_log_volume_eV": 2.94, "hydrostatic_bulk_modulus_GPa": 66.7}, "structure": {"cell": {"a": 4.026, "b": 13.143, "c": 13.567}, "sites": [["Ba", "4c", 0, 0.1108, 0.25], ["Y", "8f", 0, 0.3653, 0.0671], ["S", "4a", 0, 0, 0], ["S", "4c", 0, 0.4358, 0.25], ["S", "8f", 0, 0.2671, 0.6107]], "relaxed_in": "r²SCAN+rVV10", "starting_structure": "a calculated one from the Alexandria database"}, "ground_state": {"method": "r²SCAN+rVV10", "program": "dft", "energy_above_hull_meV_per_atom": 29, "band_gap_eV": 1.64, "magnetic_order": "none"}, "notes_on_the_results": {"notes": ["With 2% less and more volume (steps of 0.02 in ln V), and the shape and atoms relaxed, the pressure changes by +1.39 and −1.28 GPa, which is a bulk modulus of 66.7 GPa. Each 1% of volume changes a by 0.30%, b by 0.33% and c by 0.37%.", "The r²SCAN+rVV10 gap changes by −57 meV when squeezed and by +55 meV when stretched, so dE/d ln V is 2.81 eV and dE/dP is −42.2 meV per GPa.", "The least direct gap changes by −60 meV when squeezed and by +58 meV when stretched, so its dE/d ln V is 2.94 eV and its dE/dP is −44.1 meV per GPa.", "The remaining notes are on the crystal's structure and ground state.", "The crystal lies 29 meV per atom above another structure of this formula, one from the Materials Project in space group Pnma."]}, "run_times": {"this_property": ["r²SCAN+rVV10 relaxation in a fixed cell, 6 runs (14 atoms, 108 k-points): from 9 s (1 step) to 16 s (5 steps) on 16 vCPUs (AMD EPYC), summing to 77 s.", "r²SCAN+rVV10 single point with band energies, 3 runs (14 atoms, 24 k-points, bands at 33 k-points): 8 s each on 16 vCPUs (AMD EPYC), summing to 24 s.", "Together these used 27 vCPU-minutes."]}}